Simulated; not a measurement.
{"formula": "Cs6AgAu2I3", "space_group": "C2/m", "property": "electric field gradients and quadrupole couplings", "method": {"name": "r²SCAN+rVV10", "program": "dft", "known_error": "These runs use's own PAW data, which differ from the ground state's."}, "notes": ["The gradients are for atoms at rest. Vzz is the tensor's principal value of largest size. A coupling is the size of eQVzz/h, for the isotope's tabulated quadrupole moment Q (Stone, IAEA, INDC(NDS)-0833, 2021). A site's number counts its element's sites in the structure's order.", "Spin–orbit coupling is left out, which can move the gradients at and beside Au and I. In our tests it moved some heavy elements' by next to nothing, and Bi's in Bi₂Se₃ by over half.", "The remaining notes are on the crystal's structure and ground state.", "r²SCAN+rVV10 puts Cu's and Ag's filled d levels too high, so such a compound's gap is typically 0.6 to 1.1 eV too narrow, and can close."], "caution": "Some of these results are doubtful; see the notes after them.", "structure": {"cell": {"a": 9.116, "b": 15.791, "c": 9.185, "beta": 109.32}, "sites": [["Cs", "4i", 0.2629, 0, 0.7669], ["Cs", "8j", 0.2508, 0.3297, 0.7636], ["Ag", "2a", 0, 0, 0], ["Au", "4g", 0, 0.3325, 0], ["I", "2d", 0, 0.5, 0.5], ["I", "4h", 0, 0.1633, 0.5]], "relaxed_in": "r²SCAN+rVV10", "starting_structure": "a calculated one from the Alexandria database"}, "values": {"sites": {"Cs1": {"Vzz_1e21_V_per_m2": -0.48, "asymmetry": 0.59, "isotope": "133Cs", "quadrupole_coupling_size_MHz": 0.04, "highest_NQR_line_MHz": 0.008}, "Cs2": {"Vzz_1e21_V_per_m2": 0.35, "asymmetry": 0.99, "isotope": "133Cs", "quadrupole_coupling_size_MHz": 0.029, "highest_NQR_line_MHz": 0.005}, "Ag": {"Vzz_1e21_V_per_m2": -0.44, "asymmetry": 0.12}, "Au": {"Vzz_1e21_V_per_m2": -0.48, "asymmetry": 0.03, "Vzz_axis": "at 54° to its shortest bond (to Cs)", "isotope": "197Au", "quadrupole_coupling_size_MHz": 6.31, "highest_NQR_line_MHz": 3.16}, "I1": {"Vzz_1e21_V_per_m2": -1.81, "asymmetry": 0.82, "isotope": "127I", "quadrupole_coupling_size_MHz": 30.1, "highest_NQR_line_MHz": 8.2}, "I2": {"Vzz_1e21_V_per_m2": 1.58, "asymmetry": 0.62, "isotope": "127I", "quadrupole_coupling_size_MHz": 26.3, "highest_NQR_line_MHz": 7.4}}}, "ground_state": {"method": "r²SCAN+rVV10", "program": "dft", "energy_above_hull_meV_per_atom": 108, "magnetic_order": "none"}, "notes_on_the_results": {"notes": ["By Löwdin's projections in the DFT code, Au's d orbitals hold 9.84 electrons, and dxy + dx²−y² − (dxz + dyz)/2 − dz² is 0.00, with z along the axis of Vzz. These counts move charge from anions to cations, so they compare only between sites with like neighbours, and to about 0.03 electron. A positive imbalance makes Vzz more positive, but uneven p orbitals, which aren't counted, often outweigh it.", "The gradient at Au is less sure than the known error says. Those of linear gold(I) were 11 to 38% too small, and those of square-planar gold(III) up to 1.9 mm/s off, most of all where the measured one is near zero.", "Where the asymmetry is near 1, Vzz's sign and axis say little."]}, "run_times": {"this_property": ["r²SCAN+rVV10 single point with electric field gradients (12 atoms, 4×4×4 k-mesh): 20 s on 4 vCPUs (Intel Xeon).", "r²SCAN+rVV10 single point (12 atoms, 4×4×4 k-mesh): 29 s on 16 vCPUs (Intel Xeon).", "Together these used 9.1 vCPU-minutes."]}}